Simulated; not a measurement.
{"formula": "Sr2PN3", "space_group": "Cmce", "property": "infrared spectrum", "method": {"name": "r²SCAN, from the harmonic vibrations at Γ and the Born charges", "program": "dft", "known_error": "In our tests of r²SCAN on 200 measured infrared and Raman lines of 41 crystals, half of the frequencies were within 1.6% and nine in ten within 7%, soft ones worst, but no intensity was compared with a measurement."}, "notes": ["By symmetry, the optical modes are 11Ag + 7B1g + 6B2g + 12B3g, seen in Raman spectra alone; 11B1u + 10B2u + 6B3u, seen in infrared spectra alone; and 6Au, seen in neither.", "The lines are at their harmonic, transverse frequencies. Stability away from Γ wasn't calculated. Only some are described one by one, mostly the strongest. Intensities are areas, averaged over directions and for a mole of the formula as it's written. A relative one has the largest as 100, and is null where symmetry forbids the line. Brackets give the direction of the field that is absorbed. Only the main shares of the kinetic energy are given. A line with no motion named may still stretch bonds.", "The remaining notes are on the crystal's structure and ground state.", "The gap in r²SCAN is typically 20 to 30% too narrow, by our tests."], "values": {"infrared_active_lines": 27, "strongest_line_cm-1": 482, "its_intensity_km_per_mol": 1303, "total_intensity_km_per_mol": 7347, "highest_polar_longitudinal_frequency_cm-1": 1015, "lines": [{"frequency_cm-1": 71, "symmetry": "B1u (∥ c)", "relative_intensity": 0, "raman_active": false, "kinetic_energy": "Sr 91%"}, {"frequency_cm-1": 212, "symmetry": "B3u (∥ a)", "relative_intensity": 28, "raman_active": false, "kinetic_energy": "N 40%, Sr 34%, P 26%"}, {"frequency_cm-1": 251, "symmetry": "B1u (∥ c)", "relative_intensity": 36, "raman_active": false, "kinetic_energy": "Sr 38%, N 37%, P 25%"}, {"frequency_cm-1": 482, "symmetry": "B3u (∥ a)", "relative_intensity": 100, "raman_active": false, "kinetic_energy": "N 53%, P 47%"}, {"frequency_cm-1": 540, "symmetry": "B1u (∥ c)", "relative_intensity": 49, "raman_active": false, "kinetic_energy": "N 66%, P 34%"}, {"frequency_cm-1": 781, "symmetry": "B3u (∥ a)", "relative_intensity": 77, "raman_active": false, "kinetic_energy": "N 92%", "motion": "stretches P–N"}, {"frequency_cm-1": 813, "symmetry": "B1u (∥ c)", "relative_intensity": 64, "raman_active": false, "kinetic_energy": "N 80%, P 20%", "motion": "stretches P–N"}, {"frequency_cm-1": 890, "symmetry": "B2u (∥ b)", "relative_intensity": 68, "raman_active": false, "kinetic_energy": "N 70%, P 30%", "motion": "stretches P–N"}, {"frequency_cm-1": 945, "symmetry": "B2u (∥ b)", "relative_intensity": 38, "raman_active": false, "kinetic_energy": "N 66%, P 34%", "motion": "stretches P–N"}, {"frequency_cm-1": 1001, "symmetry": "B3g", "relative_intensity": null, "raman_active": true, "kinetic_energy": "N 90%", "motion": "stretches P–N"}], "all_absorbing_lines_cm-1": [71, 126, 137, 147, 148, 161, 179, 183, 212, 251, 265, 282, 318, 366, 428, 450, 482, 516, 540, 570, 607, 781, 813, 890, 905, 945, 979], "their_relative_intensities": [1, 7, 4, 4, 5, 0, 10, 8, 28, 36, 0, 1, 10, 0, 1, 0, 100, 1, 49, 6, 8, 77, 64, 68, 26, 38, 12]}, "structure": {"cell": {"a": 5.358, "b": 10.848, "c": 11.928}, "sites": [["Sr", "8f", 0, 0.0568, 0.1424], ["Sr", "8f", 0, 0.1395, 0.5756], ["P", "8f", 0, 0.2424, 0.3317], ["N", "8e", 0.25, 0.2801, 0.25], ["N", "8f", 0, 0.0946, 0.3591], ["N", "8f", 0, 0.165, 0.9387]], "relaxed_in": "r²SCAN", "starting_structure": "a calculated one from the Alexandria database"}, "ground_state": {"method": "r²SCAN", "program": "dft", "energy_above_hull_meV_per_atom": 0, "magnetic_order": "none"}, "notes_on_the_results": {"notes": ["The Born charges, as means over directions and each element's atoms, are 2.47 for Sr, 3.64 for P and −2.86 for N."]}, "run_times": {"this_property": ["r²SCAN DFPT Γ-point phonons, permittivity and Born charges with their ground state (24 atoms, 48 k-points, 192-point k-mesh for the field's response in a reduced basis): 15 min on 16 vCPUs (Intel Xeon)."]}}